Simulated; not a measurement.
{"formula": "GaMo4S8", "space_group": "F-43m", "property": "relaxed structure and ground state", "method": {"name": "optB88-vdW", "program": "VASP 6.6.1", "in_general": "The crystal is relaxed with density functional theory in VASP, a plane-wave PAW code, using optB88-vdW, a nonlocal van der Waals functional, with spin. DFT starts from a learned potential's guess (PET-MAD or PET-OMat) where that lies near the starting structure, and from the starting structure too where the guess goes far. A few collinear magnetic orders are tried wherever a moment survives, and the relaxation keeps the starting symmetry unless such an order lowers it. All this is at 0 K, for perfectly ordered crystals, without zero-point energy, spin–orbit coupling or a Hubbard U. VASP gives the energies, forces and stresses, and our own optimiser moves the atoms and the cell, with the stress corrected for the finite cutoff.", "caveats": ["The ground state's runs didn't search the filling of the open d or f shell, so a state of lower energy, perhaps with a gap, may have been missed."]}, "caution": "Some of these results are doubtful; see the notes after them.", "values": {"volume_Å3_per_atom": 18.18, "density_g_per_cm3": 4.99, "formation_energy_eV_per_atom": -0.876, "band_gap_eV": 0.0, "magnetic_order": "ferromagnetic", "net_spin_moment_μB_per_formula_unit": 1.0, "largest_atomic_spin_moment_μB": 0.16}, "structure": {"cell": {"a": 9.814}, "sites": [["Ga", "4a", 0, 0, 0], ["Mo", "16e", 0.3977, 0.3977, 0.3977], ["S", "16e", 0.1357, 0.1357, 0.1357], ["S", "16e", 0.634, 0.634, 0.634]], "relaxed_in": "optB88-vdW", "starting_structure": "a measured one from the Crystallography Open Database", "before_relaxation": {"space_group": "F-43m", "cell": {"a": 9.74}, "sites": [["Ga", "4a", 0, 0, 0], ["Mo", "16e", 0.3974, 0.3974, 0.3974], ["S", "16e", 0.135, 0.135, 0.135], ["S", "16e", 0.6343, 0.6343, 0.6343]]}}, "measured": ["Measured at an unlisted temperature: a = 9.740 Å (Journal of Solid State Chemistry, 1984; COD 1008242). The relaxed volume is 2.3% larger. In the measured cell, the relaxed fractional coordinates put every atom within 0.02 Å of its measured place."], "notes_on_the_results": {"notes": ["Relaxed GaMo₄S₈: space group F-43m, 13 atoms in the primitive cell, 18.18 Å³ per atom, 4.99 g/cm³", "Neighbours: Ga has 4 S at 2.31 Å [GaS₄ tetrahedron]. Mo has 6 S (3 at 2.36 and 3 at 2.61 Å) and 3 Mo at 2.84 Å [MoS₆ octahedron, uneven bonds, angles 75 to 104°]. S1 has 1 Ga at 2.31 Å and 3 Mo at 2.61 Å. S2 has 3 Mo at 2.36 Å.", "Formation energy: −0.876 eV per atom, from α-Ga (space group Cmce), bcc Mo (space group Im-3m) and orthorhombic S₈ (space group Fddd).", "Magnetism: ferromagnetic, with a net moment of 1.00 μB per formula unit (μ₀M = 0.049 T). The moments within atomic spheres, whose radii are about 0.4 of each atom's shortest bond and so grow with it, are Mo 0.16 μB. DFT often gives a metal weak moments that the real one lacks, so these may not be real.", "No state is clearly lower than this one, of those found from 13 collinear starts. On the structure relaxed from parallel spins, rougher runs with fewer k-points give the states these energies in meV per Mo: parallel, 0; no moments, +6.0. With the full k-points, and relaxed only where that promised a gain, the best other state lies 6.0 meV per Mo higher.", "The Mo ions lie on a symmetry axis with their d level partly filled. Uniform strains that split it led to no clearly lower state, but no run started from a Jahn–Teller distortion that alternates from ion to ion. So optB88-vdW could have missed a gap that needs such a distortion, or an order of the orbitals or charges.", "Band gap (optB88-vdW): none, so it is a metal. Its Fermi level lies less than 0.1 eV below a gap of about 1.0 eV, with 1 hole between them for every 13 atoms. The density of states at the Fermi level, averaged over about 0.1 eV, is 0.80 per eV per atom. Its spin polarisation is 75%, in favour of the minority spin. It is a half-metal: the majority spin has a gap of 1.21 eV, with the Fermi level 0.09 eV above the gap's lower edge. But the average reaches an edge of that gap, so the polarisation isn't a half-metal's 100% in the other spin, and the crystal may only be near one."]}, "run_times": {"this_calculation": ["VASP, optB88-vdW single point, 17 runs (13 atoms): from 40 s (3×3×3 k-mesh, spin-polarised, light settings) to 2.7 min (5×5×5 k-mesh, spin-polarised, light settings) on 16 vCPUs, summing to 26 min.", "VASP, optB88-vdW single point, 3 runs (26 atoms, 64 k-points, spin-polarised, light settings): 3.8 to 5.2 min each on 32 vCPUs (Intel Xeon), summing to 13 min.", "The learned potential PET-OMat, finite-difference Hessian to precondition DFT's relaxation, 4 runs (13 atoms): 7 to 12 s each on 4 vCPUs (AMD EPYC), summing to 40 s.", "VASP, optB88-vdW relaxation, 4 runs (13 atoms, spin-polarised): from 7.0 min (5×5×5 k-mesh, 4 steps) to 9.6 min (5×5×5 k-mesh, 5 steps) on 16 vCPUs, summing to 33 min.", "VASP, optB88-vdW single point with band energies (13 atoms, 6×6×6 k-mesh, bands at 39 k-points, spin-polarised): 5.1 min on 16 vCPUs (AMD EPYC).", "Together these used 24 vCPU-hours."]}}